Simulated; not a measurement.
{"formula": "BeP2", "space_group": "P4_12_12", "property": "surface energy and band edges", "of": {"face": "(0 0 1)", "termination": "BeP, with 2 P at 1.24 Å beneath it as cut"}, "method": {"name": "r²SCAN on a slab, with HSE06 for the band edges that are marked so", "program": "dft", "known_error": "In our tests on ten faces, ionisation energies were on average 0.4 eV off in HSE06 and 0.8 in r²SCAN, and up to 1.1 and 1.7 too low (MgO), and seven faces' affinities 0.3 and 0.4 eV off on average, and up to 0.9 and 1.2; the surface energy is untested."}, "notes": ["The cut breaks 8.7 Be–P (2.16 Å) bonds per nm², for the two new faces together.", "The slab is bare and stoichiometric. A learned potential (PET-OMat) chose its cut and starting positions, from which r²SCAN relaxed it, with its middle held. A reconstruction may have been missed.", "The remaining notes are on the crystal's structure and ground state.", "The gap in r²SCAN is typically 20 to 30% too narrow, by our tests."], "structure": {"cell": {"a": 4.798, "c": 17.114}, "sites": [["Be", "8b", 0.1467, 0.343, 0.303], ["P", "8b", 0.0083, 0.9827, 0.6257], ["P", "8b", 0.1696, 0.6798, 0.0525]], "relaxed_in": "r²SCAN", "starting_structure": "a guess, made by putting other elements into another crystal's structure, and relaxing or resizing it with learned potentials", "slab": {"atoms": 48, "thickness_A": 34.2, "surface_cell": {"a": 4.8, "b": 4.8, "gamma": 90.0}}}, "values": {"surface_energy_J_per_m2": 0.82, "ionisation_energy_eV": 5.5, "electron_affinity_eV": 3.95, "ionisation_energy_hse06_eV": 5.81, "electron_affinity_hse06_eV": 3.71, "gap_at_face_eV": 1.54, "tensile_surface_stress_averaged_over_directions_N_per_m": 0.0, "outer_atoms_move_out_from_slab_middle_A": {"Be": -0.38, "P": 0.14}}, "ground_state": {"method": "r²SCAN", "program": "dft", "energy_above_hull_meV_per_atom": 22, "magnetic_order": "none"}, "notes_on_the_results": {"notes": ["The remaining notes are on the crystal's structure and ground state.", "The crystal lies 22 meV per atom above another structure of this formula, one from the Materials Project in space group C2/c."]}, "run_times": {"this_property": ["The learned potential PET-OMat, first guess at the structure, which DFT may not use (24 atoms): 14 s on 4 vCPUs (AMD EPYC).", "The learned potential PET-OMat, screening and relaxations of candidate slabs, 4 runs: from 84 s (at most 128 atoms, 1 face) to 7.2 min (at most 128 atoms, 13 faces) on 16 vCPUs (AMD EPYC), summing to 13 min.", "r²SCAN relaxation in a fixed cell, 9 runs (cell with vacuum): from 11 s (24 atoms, 16 k-points, 5 steps) to 3.2 min (120 atoms, 24 k-points, 5 steps) on 16 vCPUs, summing to 13 min.", "r²SCAN single point, 4 runs (24 atoms): from 13 s (9 k-points, cell with vacuum) to 67 s (110 k-points) on 4 vCPUs (Intel Xeon), summing to 2.1 min.", "r²SCAN single point, 11 runs: from 23 s (72 atoms, 10 k-points, cell with vacuum) to 5.0 min (120 atoms, 48 k-points, cell with vacuum) on 16 vCPUs (Intel Xeon), summing to 16 min.", "r²SCAN single point with band energies, 3 runs (cell with vacuum): from 60 s (48 atoms, 25 k-points, bands at 24 k-points) to 4.6 min (144 atoms, 10 k-points, bands at 17 k-points) on 16 vCPUs (Intel Xeon), summing to 9.9 min.", "r²SCAN single point with band energies, 2 runs (24 atoms, bands at 1 k-point): 12 s (18 k-points) and 16 s (36 k-points) on 4 vCPUs (Intel Xeon).", "HSE06 single point with band energies (24 atoms, 36 k-points, bands at 1 k-point): 22 s on 16 vCPUs (Intel Xeon).", "HSE06 single point, 4 runs (cell with vacuum): from 25 s (24 atoms, 9 k-points) to 6.0 min (72 atoms, 10 k-points) on 16 vCPUs (Intel Xeon), summing to 12 min.", "Together these used 17 vCPU-hours.", "These runs were for 4 cuts of its faces together."]}}